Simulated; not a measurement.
{"formula": "Ti2WRu", "space_group": "P4/mmm", "property": "Mössbauer parameters", "of": {"nucleus": "99Ru"}, "method": {"name": "r²SCAN", "program": "dft", "known_error": "In our tests its isomer shifts missed 11 measured ones by 0.06 mm/s on average, of a range of 1.9."}, "notes": ["The parameters are for atoms at rest. Velocities are for the γ ray of 89.4 keV. The coupling is eQVzz, for the excited level's tabulated quadrupole moment Q of +231 mb (Stone, IAEA, INDC(NDS)-0833, 2021).", "The isomer shift is against Ru metal, from the density at the nucleus by a straight line that is fitted to the measured shifts of 11 sites. Four of those are complex ions, which we calculated in salts of our own choice. We haven't compared this nucleus's calculated couplings with measured ones.", "Spin–orbit coupling is left out, which can move the gradients at and beside W. In our tests it moved some heavy elements' by next to nothing, and Bi's in Bi₂Se₃ by over half."], "structure": {"cell": {"a": 3.088, "c": 6.343}, "sites": [["Ti", "2g", 0, 0, 0.2589], ["W", "1c", 0.5, 0.5, 0], ["Ru", "1d", 0.5, 0.5, 0.5]], "relaxed_in": "r²SCAN", "starting_structure": "a calculated one from the Alexandria database"}, "values": {"sites": {"Ru": {"isomer_shift_mm_per_s": 0.02, "quadrupole_coupling_mm_per_s": -0.22, "Vzz_1e21_V_per_m2": -2.87, "asymmetry": 0, "Vzz_axis": "along c"}}}, "ground_state": {"method": "r²SCAN", "program": "dft", "energy_above_hull_meV_per_atom": 81, "magnetic_order": "none"}, "notes_on_the_results": {"notes": ["By Löwdin's projections, Ru's d orbitals hold 7.44 electrons, and dxy + dx²−y² − (dxz + dyz)/2 − dz² is +0.01, with z along the axis of Vzz. These counts move charge from anions to cations, so they compare only between sites with like neighbours, and to about 0.03 electron. A positive imbalance makes Vzz more positive, but uneven p orbitals, which aren't counted, often outweigh it."]}, "run_times": {"this_property": ["r²SCAN single point with electric field gradients (4 atoms, 16,224 k-points): 15 s on 16 vCPUs (AMD EPYC).", "r²SCAN single point with electric field gradients (4 atoms, 6,084 k-points): 20 s on 4 vCPUs (AMD EPYC).", "r²SCAN single point (4 atoms, 3,388 k-points): 17 s on 4 vCPUs (AMD EPYC).", "Together these used 6.5 vCPU-minutes."]}}